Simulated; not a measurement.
{"formula": "Tl3Co2F7", "space_group": "C2", "property": "magnetic ground state among collinear orders", "method": {"name": "r²SCAN+U+rVV10 (U = 2.3 eV on Co)", "program": "dft", "known_error": "On oxides and halides with a U in our tests, it told rightly whether a magnet has a net moment or is an antiferromagnet in 158 of 184, missed measured ordered moments by 0.3 μB on average, and gave an order to 10 of 11 that really have none. Its competing phases and elements may have used any of our builds. Put on one zero, their energies agreed within 0.13 meV per atom in nine of ten, but about one magnetic run in fifty ended in another state."}, "notes": ["The moments are spins alone, and a site's is that within a sphere whose radius is about 0.4 of its atom's shortest bond.", "A label such as F4 counts that element's sites, in the structure's order.", "The values with spin–orbit coupling rest on a further run, with no atom moved and the spins started along c. All the others leave it out.", "The crystal's structure is within 0.1 Å of space group C2/m.", "In our tests on five chlorides and bromides, the gap in r²SCAN with a U was up to 1.5 eV too narrow. We have tested no fluoride, whose gap may be several eV too narrow.", "With spin–orbit coupling a gap in r²SCAN+U+rVV10 is usually too narrow, so it needn't be nearer the real one than the gap without.", "With a U, an order of the d orbitals can distort a crystal far more than it really does."], "caution": "Some of these results are doubtful; see the notes after them.", "values": {"magnetic_order": "antiferromagnetic", "kind_of_order_is_decided_in_this_method": true, "net_moment_μB_per_formula_unit": 0.0, "site_moments_μB": {"Co": [2.62, -2.62], "F4": [0.03, -0.03]}, "with_spin_orbit": {"sizes_of_spin_moments_μB": {"Co": 2.62}}, "without_it_on_the_same_k_points": {"sizes_of_spin_moments_μB": {"Co": 2.62}}, "list_of_orders": [{"order": "the ground state's order (spins opposed in all of the Co–Co pairs at 4.11 Å, all at 4.13 Å and 5/6 at 7.13 Å)", "energy_meV_per_magnetic_atom": -36}, {"order": "spins opposed in all of the Co–Co pairs at 4.11 Å, none at 4.13 Å and 1/6 at 7.13 Å", "energy_meV_per_magnetic_atom": -31}, {"order": "spins opposed in half of the Co–Co pairs at 4.11 Å, all at 4.13 Å and 1/3 at 7.13 Å", "energy_meV_per_magnetic_atom": -22}, {"order": "spins opposed in half of the Co–Co pairs at 4.11 Å, all at 4.13 Å and none at 7.13 Å", "energy_meV_per_magnetic_atom": -22}, {"order": "parallel spins", "energy_meV_per_magnetic_atom": 0}]}, "structure": {"cell": {"a": 21.878, "b": 4.105, "c": 4.099, "beta": 96.13}, "sites": [["Tl", "2a", 0, 0, 0], ["Tl", "4c", 0.1896, 0.0066, 0.1465], ["Co", "4c", 0.0948, 0.5044, 0.5543], ["F", "2b", 0, 0.5071, 0.5], ["F", "4c", 0.095, 0.5036, 0.0523], ["F", "4c", 0.0956, 0.0037, 0.5499], ["F", "4c", 0.187, 0.4978, 0.581]], "relaxed_in": "r²SCAN+U+rVV10 (U = 2.3 eV on Co)", "starting_structure": "a calculated one from the Alexandria database"}, "ground_state": {"method": "r²SCAN+U+rVV10", "program": "dft", "energy_above_hull_meV_per_atom": 1}, "notes_on_the_results": {"notes": ["By their coarse meshes of k-points, the list's energies can be several meV off.", "The crystal's relaxation began in space group Cmmm with 12 atoms in the primitive cell, and didn't keep that symmetry.", "Spins are opposed in all of the Co–Co pairs at 4.10 Å and in all at 4.12 Å. The pairs that F bridges at over 140° are Co–F–Co at 4.10 Å (179 to 180°) and 4.12 Å (179°), all opposed.", "This is the lowest state found from 18 collinear starts. The list's distances and energies, per Co, are from rougher runs with fewer k-points, on the structure relaxed from parallel spins. With the two compared states relaxed and with the full k-points, this state lies 37 meV per Co below parallel spins. The list leaves out further states, from −22 up.", "The electrons with a U may settle in several states, and this is the lowest that a search found in this cell. The orbitals with a U have less symmetry than the starting structure, and the atoms were free to follow. A run that starts from free atoms' orbitals, with high parallel spins, ends instead in another insulating state. That lies 37 meV per atom above the lowest state that a search of the orbitals finds, with both on a starting guess that a learned potential had relaxed and DFT hadn't."]}}